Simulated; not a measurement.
{"formula": "CaNi3(CO3)4", "space_group": "R32", "property": "phonon spectrum", "method": {"name": "harmonic phonons by finite displacements in r²SCAN+U", "program": "The DFT code for the forces and phonopy 4.13 for the interpolation, with our own scripts for the force constants and sums", "known_error": "In our tests of r²SCAN on magnetic insulators, mostly with a U, the highest optical frequency at Γ, without any longitudinal shift, was typically 1% from the measured one and at worst 35% (17 crystals), and the entropy, which lacks the spins' part, up to 22% too low (4)."}, "notes": ["The force constants are from frozen waves at 6 distinct wavevectors, on a superlattice that is at least 12 Å across.", "Its magnetic state has less symmetry than its space group, as has any distortion that comes with it, which can split modes, and where it makes two kinds of one named point, the softer is listed.", "The LO–TO splitting is from Born charges and ε∞ found by perturbation theory with PBEsol+U, on the crystal as relaxed in PBEsol+U, with a U of 6.2 eV on Ni, so the longitudinal modes and the highest frequency are less sure than the rest.", "The optical frequencies at Γ are without the shift of the longitudinal modes.", "The sums over the modes are given whether or not the crystal survives to each temperature, and leave out anharmonicity, thermal expansion and the spins' part.", "The forces are those of its calculated ferrimagnetic order at 0 K.", "An instability between the calculated wavevectors could be missed, as could a weak one to a uniform strain.", "The Debye temperature is that of a Debye spectrum with the same mean frequency, and can lie far from the usual one, which rests on the sound waves.", "The dispersion's lines are in the reciprocal axes of the conventional cell, and run from Γ up to the wave that doubles the primitive cell. A point with * is interpolated, which is least sure for the lowest branches, and can make a real mode imaginary. At ζ = 0 the longitudinal modes have their shift for that direction. The moments make some equivalent directions unlike. Each line is only one of those, and its indices don't say which.", "Wavevectors q are in the reciprocal axes of the conventional cell. After ≡ comes the shortest equivalent one.", "The remaining notes are on the crystal's structure and ground state.", "In our tests on oxides of divalent Mn or Ni, the gap in r²SCAN with a U was mostly too narrow, by up to 1.8 eV.", "r²SCAN+U can choose the wrong magnetic order, or give one to a crystal that really has none."], "caution": "The crystal's structure or ground state is in some doubt; see the notes after the results.", "structure": {"cell": {"a": 9.466, "c": 7.713}, "sites": [["Ca", "3a", 0, 0, 0], ["Ni", "9d", 0.5435, 0, 0], ["C", "3b", 0, 0, 0.5], ["C", "9e", 0.4547, 0, 0.5], ["O", "9e", 0.5913, 0, 0.5], ["O", "9e", 0.8643, 0, 0.5], ["O", "18f", 0.0109, 0.2078, 0.1823]], "relaxed_in": "r²SCAN+U (U = 2.4 eV on Ni)", "starting_structure": "a calculated one from the Open Quantum Materials Database"}, "values": {"has_imaginary_modes": false, "highest_frequency_cm-1": 1603, "optical_frequencies_at_gamma_cm-1": [52, 112, 112, 146, 146, 153, 156, 177, 178, 181, 191, 210, 210, 220, 227, 228, 240, 240, 270, 278, 278, 301, 323, 324, 343, 355, 355, 358, 359, 359, 378, 378, 404, 698, 698, 715, 720, 720, 734, 749, 749, 838, 854, 855, 862, 1107, 1114, 1114, 1126, 1412, 1412, 1434, 1435, 1443, 1486, 1507, 1507], "highest_longitudinal_frequency_at_gamma_cm-1": 1600, "frequencies_at_zone_boundary_cm-1": {"q = (0, 1/2, 1) ≡ (1/2, 1/2, 0)": [36, 84, 122, 126, 143, 148, 157, 175, 177, 187, 195, 197, 204, 205, 211, 222, 230, 236, 237, 248, 253, 265, 267, 280, 295, 306, 315, 318, 334, 344, 347, 352, 368, 375, 378, 406, 705, 706, 713, 718, 723, 745, 747, 748, 840, 854, 857, 864, 1109, 1117, 1117, 1122, 1402, 1403, 1421, 1453, 1475, 1498, 1517, 1603], "q = (1/2, 0, 1/2)": [58, 90, 105, 109, 116, 129, 148, 168, 173, 180, 182, 189, 191, 204, 210, 214, 219, 234, 239, 240, 246, 259, 275, 277, 301, 310, 317, 329, 341, 352, 354, 365, 365, 377, 393, 402, 700, 707, 711, 718, 722, 741, 746, 751, 848, 848, 858, 864, 1107, 1116, 1119, 1122, 1418, 1425, 1429, 1450, 1454, 1497, 1514, 1555], "q = (0, 0, 3/2) ≡ (0, 1, 1/2)": [102, 102, 131, 143, 143, 149, 149, 154, 185, 185, 188, 197, 203, 203, 225, 225, 240, 240, 251, 260, 265, 270, 270, 283, 300, 300, 308, 324, 325, 330, 338, 349, 349, 389, 389, 397, 706, 707, 707, 725, 726, 743, 750, 750, 845, 846, 858, 863, 1108, 1117, 1117, 1123, 1386, 1401, 1402, 1455, 1455, 1552, 1553, 1559]}, "dispersion_cm-1": {"(ζ, 0, 0)": {"ζ = 0": [0, 0, 0, 52, 112, 117, 146, 147, 153, 156, 177, 178, 181, 191, 210, 210, 220, 227, 228, 240, 258, 270, 278, 289, 301, 323, 324, 343, 355, 358, 359, 359, 375, 378, 404, 410, 698, 698, 715, 720, 720, 733, 749, 750, 838, 854, 855, 862, 1107, 1114, 1115, 1126, 1412, 1431, 1434, 1443, 1471, 1486, 1507, 1600], "ζ = 3/4*": [29, 104, 117, 133, 134, 148, 152, 162, 180, 184, 191, 200, 204, 213, 219, 223, 224, 232, 242, 246, 254, 259, 265, 272, 294, 306, 314, 325, 332, 342, 354, 356, 362, 367, 391, 409, 700, 706, 710, 721, 725, 742, 748, 751, 840, 854, 856, 865, 1109, 1115, 1118, 1122, 1402, 1405, 1415, 1455, 1470, 1492, 1539, 1592], "ζ = 3/2": [36, 84, 122, 126, 143, 148, 157, 175, 177, 187, 195, 197, 204, 205, 211, 222, 230, 236, 237, 248, 253, 265, 267, 280, 295, 306, 315, 318, 334, 344, 347, 352, 368, 375, 378, 406, 705, 706, 713, 718, 723, 745, 747, 748, 840, 854, 857, 864, 1109, 1117, 1117, 1122, 1402, 1403, 1421, 1453, 1475, 1498, 1517, 1603]}, "(ζ, ζ, 0)": {"ζ = 0": [0, 0, 0, 52, 112, 117, 146, 147, 153, 156, 177, 178, 181, 191, 210, 210, 220, 227, 228, 240, 258, 270, 278, 289, 301, 323, 324, 343, 355, 358, 359, 359, 375, 378, 404, 410, 698, 698, 715, 720, 720, 733, 749, 750, 838, 854, 855, 862, 1107, 1114, 1115, 1126, 1412, 1431, 1434, 1443, 1471, 1486, 1507, 1600], "ζ = 1/3*": [34, 76, 102, 125, 137, 147, 156, 164, 178, 179, 186, 190, 190, 207, 210, 223, 225, 235, 238, 248, 250, 262, 263, 282, 294, 312, 317, 327, 339, 343, 351, 366, 368, 374, 380, 408, 703, 707, 711, 718, 721, 743, 747, 749, 840, 854, 856, 864, 1108, 1116, 1119, 1121, 1405, 1410, 1423, 1451, 1478, 1492, 1515, 1602], "ζ = 1/2": [36, 84, 122, 126, 143, 148, 157, 175, 177, 187, 195, 197, 204, 205, 211, 222, 230, 236, 237, 248, 253, 265, 267, 280, 295, 306, 315, 318, 334, 344, 347, 352, 368, 375, 378, 406, 705, 706, 713, 718, 723, 745, 747, 748, 840, 854, 857, 864, 1109, 1117, 1117, 1122, 1402, 1403, 1421, 1453, 1475, 1498, 1517, 1603]}, "(0, 0, ζ)": {"ζ = 0": [0, 0, 0, 73, 112, 112, 146, 146, 153, 159, 177, 177, 191, 205, 210, 210, 225, 227, 228, 240, 240, 270, 278, 278, 309, 323, 324, 347, 355, 355, 359, 359, 378, 378, 404, 406, 698, 698, 715, 720, 720, 734, 749, 749, 850, 854, 855, 869, 1107, 1114, 1114, 1126, 1411, 1412, 1434, 1435, 1443, 1489, 1507, 1507], "ζ = 3/4*": [53, 106, 111, 122, 145, 147, 149, 157, 170, 178, 185, 187, 209, 213, 214, 218, 224, 227, 230, 238, 248, 258, 261, 273, 298, 304, 314, 327, 333, 346, 357, 362, 362, 376, 399, 407, 695, 707, 710, 721, 725, 740, 750, 752, 843, 855, 856, 868, 1109, 1116, 1116, 1123, 1404, 1413, 1415, 1456, 1466, 1477, 1535, 1571], "ζ = 3/2": [102, 102, 131, 143, 143, 149, 149, 154, 185, 185, 188, 197, 203, 203, 225, 225, 240, 240, 251, 260, 265, 270, 270, 283, 300, 300, 308, 324, 325, 330, 338, 349, 349, 389, 389, 397, 706, 707, 707, 725, 726, 743, 750, 750, 845, 846, 858, 863, 1108, 1117, 1117, 1123, 1386, 1401, 1402, 1455, 1455, 1552, 1553, 1559]}}, "density_of_states": {"bin_width_cm-1": 100, "percent_of_modes": [4, 18, 20, 17, 2, 0, 1, 13, 7, 0, 0, 7, 0, 0, 9, 4, 0]}, "mean_frequency_cm-1": 569, "mean_frequency_by_element_cm-1": {"Ca": 208, "Ni": 218, "C": 1018, "O": 537}, "debye_temperature_of_the_mean_frequency_K": 1091, "widest_gap_cm-1": 284, "branch_groups": [{"branches": 36, "range_cm-1": [0, 410], "kinetic_energy_percent": {"O": 60, "Ni": 25}}, {"branches": 5, "range_cm-1": [694, 727], "kinetic_energy_percent": {"O": 92}}, {"branches": 3, "range_cm-1": [733, 752], "kinetic_energy_percent": {"O": 91}}, {"branches": 4, "range_cm-1": [838, 869], "kinetic_energy_percent": {"C": 75, "O": 25}}, {"branches": 4, "range_cm-1": [1107, 1126], "kinetic_energy_percent": {"O": 100}}, {"branches": 8, "range_cm-1": [1386, 1603], "kinetic_energy_percent": {"C": 73, "O": 27}}], "zero_point_energy_meV_per_atom": 105.8, "vibrational_free_energy_meV_per_atom": {"50 K": 106, "100 K": 105, "200 K": 97, "298 K": 84, "600 K": 14, "1000 K": -127}, "vibrational_entropy_J_per_K_mol_atoms": {"50 K": 0.8, "100 K": 3.6, "200 K": 10.1, "298 K": 15.6, "600 K": 28.2, "1000 K": 39.4}, "isochoric_heat_capacity_J_per_K_mol_atoms": {"50 K": 2.0, "100 K": 6.5, "200 K": 12.2, "298 K": 15.4, "600 K": 20.5, "1000 K": 23.0}, "isochoric_specific_heat_at_298_K_J_per_g_K": 0.674, "mean_on_site_force_constant_N_per_m": {"Ca": 124, "Ni": 195, "C": 901, "O": 416}, "rms_displacement_along_one_axis_at_298_K_Å": {"Ca": 0.092, "Ni": 0.076, "C": 0.079, "O": 0.104}, "rms_displacement_along_one_axis_at_0_K_Å": {"Ca": 0.05, "Ni": 0.04, "C": 0.05, "O": 0.06}, "rms_displacement_by_axis_at_298_K_Å": {"Ca": {"c": 0.092, "perpendicular to c": 0.092}, "Ni": {"c": 0.085, "perpendicular to c": 0.07}, "C": {"c": 0.088, "perpendicular to c": 0.074}, "O": {"c": 0.123, "perpendicular to c": 0.094}}}, "ground_state": {"method": "r²SCAN+U", "program": "dft", "energy_above_hull_meV_per_atom": 22, "magnetic_order": "ferrimagnetic", "kind_of_order_is_decided_in_this_method": false}, "notes_on_the_results": {"notes": ["The zone's boundary is listed only where a wave doubles the cell. The softest mode there has 75% of its kinetic energy on O and 18% on Ni. O moves furthest.", "The remaining notes are on the crystal's structure and ground state.", "The magnetic order is undecided, since the lowest states are too close to rank with confidence.", "The gap depends on the order: in r²SCAN+U and on the same k-points, another state, with opposed spins and no net moment, has a gap that is 0.20 eV wider."]}, "run_times": {"this_property": ["r²SCAN+U single point (20 atoms, 4×4×4 k-mesh, spin-polarised): 45 s on 4 vCPUs (AMD EPYC).", "r²SCAN+U single point, 281 runs (spin-polarised): from 14 s (20 atoms, 4×4×4 k-mesh) to 53 s (40 atoms, 32 k-points) on 16 vCPUs, summing to 2.3 h.", "PBEsol+U single point (20 atoms, 54 k-points, spin-polarised): 23 s on 4 vCPUs (AMD EPYC).", "PBEsol+U single point (20 atoms, 200 k-points, spin-polarised): 23 s on 16 vCPUs (AMD EPYC).", "PBEsol+U relaxation (20 atoms, 54 k-points, spin-polarised, 5 steps): 13 s on 16 vCPUs (AMD EPYC).", "PBEsol+U single point with band energies, 3 runs (20 atoms, 200 k-points, spin-polarised): from 24 s (bands at 33 k-points) to 35 s (bands at 116 k-points) on 16 vCPUs (AMD EPYC), summing to 86 s.", "PBEsol+U DFPT permittivity and Born charges with their ground state (20 atoms, 48 k-points, further k-points of its own for the field's response, spin-polarised): 47 s on 16 vCPUs (AMD EPYC).", "phonopy, phonon spectrum and thermal properties from given force constants (20 atoms): 8 s on 4 vCPUs (AMD EPYC).", "phonopy, phonon density of states from given force constants (20 atoms): 4 s on 4 vCPUs (AMD EPYC).", "phonopy, phonon dispersion from given force constants (20 atoms): 2 s on 4 vCPUs (AMD EPYC).", "Together these used 38 vCPU-hours."]}}